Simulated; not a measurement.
{"formula": "LaAg2IrO6", "space_group": "P2_1/c", "property": "magnetic ground state among collinear orders", "method": {"name": "r²SCAN", "program": "The DFT code, and the DFT code for spin–orbit coupling, in r²SCAN's locally collinear form", "known_error": "On oxides and halides that come out as metals without a U in our tests, it told rightly whether a magnet has a net moment or is an antiferromagnet in 25 of 44, and gave moments to 32 of 38 that have no magnetic order. Its competing phases and elements may have used any of our builds. Put on one zero, their energies agreed within 0.13 meV per atom in nine of ten, but about one magnetic run in fifty ended in another state."}, "notes": ["The moments are spins alone, and a site's is that within a sphere whose radius is about 0.4 of its atom's shortest bond. That holds only a third to three quarters of a 4d or 5d ion's spin.", "A label such as O1 counts that element's sites, in the structure's order.", "The values with spin–orbit coupling rest on a further run, with no atom moved and the spins started along c. All the others leave it out.", "Without a U, r²SCAN can turn an insulating oxide or halide with moments into a metal.", "The magnetic orders were compared without spin–orbit coupling, which is strong on Ir, and can change which is lowest.", "r²SCAN can give a metal moments that are too large, or that the real one lacks, and can choose the wrong order."], "caution": "Some of these results are doubtful; see the notes after them.", "structure": {"cell": {"a": 5.739, "b": 5.719, "c": 9.986, "beta": 124.67}, "sites": [["Ag", "4e", 0.2374, 0.0216, 0.7443], ["La", "2a", 0, 0, 0], ["Ir", "2d", 0.5, 0, 0.5], ["O", "4e", 0.1891, 0.071, 0.2809], ["O", "4e", 0.2449, 0.6474, 0.0377], ["O", "4e", 0.4263, 0.2123, 0.0644]], "relaxed_in": "r²SCAN", "starting_structure": "a calculated one from the Alexandria database"}, "values": {"magnetic_order": "antiferromagnetic", "kind_of_order_is_decided_in_this_method": true, "net_moment_μB_per_formula_unit": 0.0, "site_moments_μB": {"Ir": [0.65, -0.65], "O1": [0.09, -0.09], "O2": [0.08, -0.08], "O3": [0.07, -0.07]}, "with_spin_orbit": {"sizes_of_spin_moments_μB": {"Ir": 0.54}}, "without_it_on_the_same_k_points": {"sizes_of_spin_moments_μB": {"Ir": 0.66}}, "list_of_orders": [{"order": "the ground state's order (spins opposed in 1/4 of the Ir–Ir pairs at 5.73 Å and all at 5.80 Å)", "energy_meV_per_magnetic_atom": -35}, {"order": "spins opposed in half of the Ir–Ir pairs at 5.73 Å and all at 5.80 Å", "energy_meV_per_magnetic_atom": -28}, {"order": "spins opposed in 3/4 of the Ir–Ir pairs at 5.73 Å and half at 5.80 Å", "energy_meV_per_magnetic_atom": -19.3}, {"order": "spins opposed in 3/4 of the Ir–Ir pairs at 5.73 Å and none at 5.80 Å", "energy_meV_per_magnetic_atom": -19.3}, {"order": "parallel spins", "energy_meV_per_magnetic_atom": 0}]}, "ground_state": {"method": "r²SCAN", "program": "The DFT code, and the DFT code for spin–orbit coupling, in r²SCAN's locally collinear form", "energy_above_hull_meV_per_atom": 89}, "notes_on_the_results": {"notes": ["By their coarse meshes of k-points, the list's energies can be several meV off.", "Spins are parallel out to 5.72 Å, and opposed in 1/3 of the Ir–Ir pairs at 5.75 Å and in all at 5.78 Å. The spins form alternating (100) layers, 4.7 Å apart.", "This is the lowest state found from 13 collinear starts. The list's distances and energies, per Ir, are from rougher runs with fewer k-points, on the structure relaxed from parallel spins. With the two compared states relaxed and with the full k-points, this state lies 37 meV per Ir below parallel spins. The list leaves out further states, from −16.1 up.", "The run with the coupling was started afresh, and also from larger moments. The starts ended within 0.1 meV per atom of each other, and the first is given. The spins' common axis was held where it started, and another may be lower in energy.", "With spin–orbit coupling, Ir's spin density can point many ways within each atom, and r²SCAN has no unique form for that. The run with it takes the locally collinear form, which follows the spin's direction at each point. The gap and Ir's spin can depend strongly on that choice, and on the code. The projected form, which is the DFT code's default and takes only the spin along one axis, tends to give narrower gaps, and the multicollinear form wider ones. None is known to be the most accurate.", "The integral of the spin density's size, whatever its direction, is 1.43 μB per formula unit with the coupling and 1.71 without it."]}}